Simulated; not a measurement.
{"formula": "Ba3BiP", "space_group": "P2_1/c", "property": "spin–orbit splittings at the band edges", "method": {"name": "r²SCAN with spin–orbit coupling", "program": "dft", "known_error": "In our tests on 11 semiconductors with no atom heavier than tellurium, r²SCAN's split-off energies were typically 5% under the measured ones (in Carrier and Wei, arXiv:cond-mat/0403409), while its gaps are usually too narrow, and its spin splittings have had only one test against measurement (Sakano et al., arXiv:1205.3005)."}, "notes": ["The bands, and so the gap, were made self-consistent with spin–orbit coupling, with no atom moved.", "The crystal has an inversion, which with time reversal keeps every level twofold, so no band's spins are split.", "Coordinates of k are in the reciprocal axes of the conventional cell.", "The remaining notes are on the crystal's structure and ground state.", "With spin–orbit coupling a gap in r²SCAN+rVV10 is usually too narrow, so it needn't be nearer the real one than the gap without."], "caution": "Some of these results are doubtful; see the notes after them.", "structure": {"cell": {"a": 9.707, "b": 8.993, "c": 9.406, "beta": 100.88}, "sites": [["Ba", "4e", 0.0425, 0.0044, 0.2165], ["Ba", "4e", 0.2552, 0.6091, 0.0757], ["Ba", "4e", 0.3703, 0.2083, 0.9771], ["Bi", "4e", 0.4038, 0.5655, 0.7613], ["P", "4e", 0.0654, 0.2148, 0.5156]], "relaxed_in": "r²SCAN+rVV10", "starting_structure": "a calculated one from the Alexandria database"}, "values": {"r²SCAN_gap_without_the_coupling_eV": 0.93, "r²SCAN_gap_with_the_coupling_eV": 0.78, "valence_top_at": "zone-boundary point k = (0.5, 0, 0)", "conduction_bottom_at": "Γ", "valence_spin_splitting_meV": 0, "valence_spin_splitting_coefficient_α_eV_Å": 0, "conduction_spin_splitting_meV": 0, "conduction_spin_splitting_coefficient_α_eV_Å": 0}, "ground_state": {"method": "r²SCAN+rVV10", "program": "dft", "energy_above_hull_meV_per_atom": 35, "magnetic_order": "none"}, "notes_on_the_results": {"notes": ["In so narrow a gap the coupling may have inverted the bands, which this calculation doesn't check.", "Without the coupling, neither edge is a threefold level that lies clear of the other bands, so no split-off energy is given.", "The remaining notes are on the crystal's structure and ground state.", "The crystal lies 35 meV per atom above another structure of this formula, one built by analogy with a form of Ca₃BiP, in space group Pnma.", "Spin–orbit coupling narrows the gap in r²SCAN+rVV10 little, if at all. In our tests on such compounds of Pb, Bi or Po, that gap was typically 20 to 30% narrower than HSE06's, which may itself be too wide."]}, "run_times": {"this_property": ["r²SCAN single point (20 atoms, 18 k-points): 18 s on 4 vCPUs (AMD EPYC).", "r²SCAN single point (20 atoms, 54 k-points): 13 s on 16 vCPUs (AMD EPYC).", "r²SCAN single point with band energies, 2 runs (20 atoms, 36 k-points): 28 s (bands at 36 k-points) and 31 s (bands at 89 k-points) on 16 vCPUs.", "r²SCAN+SOC single point with band energies (20 atoms, 3×3×3 k-mesh, with a search for the band edges over many further k-points): 47 s on 16 vCPUs (AMD EPYC).", "Together these used 33 vCPU-minutes."]}}